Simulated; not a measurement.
{"formula": "BaMn(PO4)2", "space_group": "P-3", "property": "electric field gradients and quadrupole couplings", "method": {"name": "r²SCAN+U (U = 1.7 eV on Mn)", "program": "dft", "known_error": "In our tests on 74 crystals, none a known magnet or with a U, 83 quadrupole couplings lay typically 10% from the measured ones, but small ones can be far off, and in four salts with nearly degenerate d orbitals Fe's Mössbauer splittings were mostly 1.6 to 3 times too large."}, "notes": ["The gradients are for atoms at rest. Vzz is the tensor's principal value of largest size. A coupling is the size of eQVzz/h, for the isotope's tabulated quadrupole moment Q (Stone, IAEA, INDC(NDS)-0833, 2021). A site's number counts its element's sites in the structure's order.", "The gradients are those of the magnetic state, whose order, uneven filling of the orbitals or slight distortion can give a site a gradient or an asymmetry that the structure's symmetry forbids. Where it makes a site's atoms differ, the largest is given. An NQR line leaves out the hyperfine field of that order, which would split it.", "The remaining notes are on the crystal's structure and ground state.", "In our tests on oxides, the gap in r²SCAN with a U missed measured ones by 0.5 eV on average, and was about as often too wide as too narrow.", "r²SCAN+U can choose the wrong magnetic order, or give one to a crystal that really has none."], "caution": "The crystal's structure or ground state is in some doubt; see the notes after the results.", "structure": {"cell": {"a": 4.796, "c": 7.639}, "sites": [["Ba", "1a", 0, 0, 0], ["Mn", "1b", 0, 0, 0.5], ["P", "2d", "1/3", "2/3", 0.29], ["O", "2d", "1/3", "2/3", 0.0912], ["O", "6g", 0.0548, 0.3375, 0.3515]], "relaxed_in": "r²SCAN+U (U = 1.7 eV on Mn)", "starting_structure": "a calculated one from the Alexandria database"}, "values": {"sites": {"Ba": {"Vzz_1e21_V_per_m2": 8.87, "asymmetry": 0.0, "isotope": "137Ba", "quadrupole_coupling_size_MHz": 50.6, "highest_NQR_line_MHz": 25.3}, "Mn": {"Vzz_1e21_V_per_m2": -0.96, "asymmetry": 0.0, "Vzz_axis": "along c", "isotope": "55Mn", "quadrupole_coupling_size_MHz": 7.68, "highest_NQR_line_MHz": 2.3}, "P": {"Vzz_1e21_V_per_m2": -2.15, "asymmetry": 0.0}, "O1": {"Vzz_1e21_V_per_m2": 7.42, "asymmetry": 0.0, "isotope": "17O", "quadrupole_coupling_size_MHz": 4.59, "highest_NQR_line_MHz": 1.38}, "O2": {"Vzz_1e21_V_per_m2": 10.9, "asymmetry": 0.42, "isotope": "17O", "quadrupole_coupling_size_MHz": 6.77, "highest_NQR_line_MHz": 1.97}}}, "ground_state": {"method": "r²SCAN+U", "program": "dft", "energy_above_hull_meV_per_atom": 0, "magnetic_order": "ferromagnetic", "kind_of_order_is_decided_in_this_method": false}, "notes_on_the_results": {"notes": ["By Löwdin's projections, Mn's d orbitals hold 4.87 electrons, and dxy + dx²−y² − (dxz + dyz)/2 − dz² is 0.00, with z along the axis of Vzz. These counts move charge from anions to cations, so they compare only between sites with like neighbours, and to about 0.03 electron. A positive imbalance makes Vzz more positive, but uneven p orbitals, which aren't counted, often outweigh it.", "The remaining notes are on the crystal's structure and ground state.", "The magnetic order is undecided, since the lowest states are too close to rank with confidence.", "The gap depends on the order: in r²SCAN+U and on the same k-points, another state, with opposed spins and no net moment, has a gap that is 0.06 eV wider."]}, "run_times": {"this_property": ["r²SCAN+U single point with electric field gradients (12 atoms, 288 k-points, spin-polarised): 17 s on 16 vCPUs (AMD EPYC).", "r²SCAN+U single point (12 atoms, 288 k-points, spin-polarised): 15 s on 16 vCPUs (AMD EPYC).", "Together these used 8.5 vCPU-minutes."]}}